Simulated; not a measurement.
{"formula": "In2GaBi2", "space_group": "Ibam", "property": "plasma frequency and Fermi velocity", "method": {"name": "r²SCAN+rVV10", "program": "The DFT code and BoltzTraP2 26.3.1", "known_error": "In our tests on 28 metals, its plasma frequencies missed the measured ones by 13% in the median and were mostly too high, most of all in the magnets Fe and FeSn, at 1.7 and 2.6 times the measured."}, "notes": ["BoltzTraP2 interpolated the bands from 7201 irreducible k-points. The sums over the Fermi surface are at 300 K, without spin–orbit coupling. The plasma frequency is Drude's, unscreened. All electrons are taken to have one mean free path λ, which isn't calculated. Correlations that make electrons heavier are left out."], "values": {"plasma_frequency_eV": 6.44, "rms_fermi_velocity_1e5_m_per_s": 9.42, "resistivity_times_mean_free_path_1e-16_ohm_m2": 12.0, "lowest_plasma_frequency_eV": 5.18, "highest_plasma_frequency_eV": 7.55, "resistivity_times_mean_free_path_along_best_axis_1e-16_ohm_m2": 9.27, "resistivity_times_mean_free_path_along_worst_axis_1e-16_ohm_m2": 16.7}, "structure": {"cell": {"a": 6.658, "b": 14.649, "c": 5.402}, "sites": [["In", "8j", 0.1357, 0.4124, 0], ["Ga", "4a", 0, 0, 0.25], ["Bi", "8j", 0.183, 0.1881, 0]], "relaxed_in": "r²SCAN+rVV10", "starting_structure": "a calculated one from the Alexandria database"}, "ground_state": {"method": "r²SCAN+rVV10", "program": "dft", "energy_above_hull_meV_per_atom": 121, "magnetic_order": "none"}, "notes_on_the_results": {"notes": ["The plasma frequency is 7.55 eV along c, 6.38 along b and 5.18 along a, with a root mean square of 6.44. On their own k-mesh, these sums have 0.47 states per eV and atom at the Fermi level.", "The resistivity times λ is 9.27 × 10⁻¹⁶ Ω m² along c, 12.3 along b and 16.7 along a, with a harmonic mean of 12.0.", "The remaining notes are on the crystal's structure and ground state.", "Started from a learned potential's guess instead, DFT relaxes the crystal into another form, with space group Ibam and 29.25 Å³ per atom, which is 20 meV per atom lower, and which the energy above the hull doesn't count."]}, "run_times": {"this_property": ["r²SCAN+rVV10 single point with band energies, 15 runs (10 atoms, 200 k-points): from 9 s (bands at 65 k-points) to 66 s (bands at 1,800 k-points) on 16 vCPUs (AMD EPYC), summing to 8.9 min.", "BoltzTraP2, band interpolation and Boltzmann transport, 5 runs (10 atoms, 7 bands): from 10 s (65 irreducible k-points) to 40 s (2,592 irreducible k-points) on 4 vCPUs (Intel Xeon), summing to 91 s.", "BoltzTraP2, band interpolation and Boltzmann transport (10 atoms, 7 bands, 7,201 irreducible k-points): 3.2 min on 32 vCPUs (AMD EPYC).", "Together these used 4.2 vCPU-hours."]}}